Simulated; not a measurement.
{"formula": "ErCuPb", "space_group": "P6_3mc", "property": "band gap", "method": {"name": "HSE06, without phonons or spin–orbit coupling", "program": "our DFT code", "known_error": "In our tests HSE06 closed several narrow gaps, of up to 0.3 eV, and an optical one of 0.75 eV. A zero can also be false where the real crystal has a lower symmetry."}, "notes": ["The remaining notes are on the crystal's structure and ground state.", "A real form can lie above another if it is made at high pressure or temperature. DFT can also misrank two forms, as r²SCAN puts rutile above anatase, and hcp Co above bcc.", "Er is calculated as trivalent, with its 4f electrons held in the core, so their moment and levels are left out. Its PAW file is pslibrary's, regenerated with an added f projector that was set by agreement with VASP.", "The ground state's values with spin–orbit coupling are our DFT code's without it, plus the changes that VASP finds in r²SCAN, since our DFT code can't add it with our PAW files that hold 4f electrons in the core."], "structure": {"cell": {"a": 4.544, "c": 7.307}, "sites": [["Er", "2a", 0, 0, 0], ["Cu", "2b", "1/3", "2/3", 0.1662], ["Pb", "2b", "1/3", "2/3", 0.7694]], "relaxed_in": "r²SCAN", "starting_structure": "a calculated one from the Materials Project"}, "values": {"band_gap_eV": 0.0}, "ground_state": {"method": "r²SCAN", "program": "our DFT code", "energy_above_hull_meV_per_atom": 29, "band_gap_eV": 0.0, "band_gap_with_spin_orbit_eV": 0.0, "magnetic_order_without_4f_moments": "none"}, "notes_on_the_results": {"notes": ["The remaining notes are on the crystal's structure and ground state.", "The crystal lies 29 meV per atom above another structure of this formula, one built by analogy with a form of ErAuPb, in space group F-43m."]}, "run_times": {"this_property": ["Our DFT code, HSE06 single point with band energies (6 atoms, 144 k-points, bands at 1 k-point): 40 s on 16 vCPUs (AMD EPYC)."]}}